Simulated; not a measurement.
{"formula": "VCo5Ni6", "space_group": "Immm", "property": "magnetic ground state among collinear orders", "method": {"name": "r²SCAN", "program": "dft", "known_error": "On metals of V to Ni other than oxides and halides in our tests, it told rightly whether a magnet has a net moment or is an antiferromagnet in 82 of 96, made strong magnets' net moments 14% too large on average, and gave moments to 13 of 22 that have no magnetic order. Its competing phases and elements may have used any of our builds. Put on one zero, their energies agreed within 0.13 meV per atom in nine of ten, but about one magnetic run in fifty ended in another state."}, "notes": ["The moments are spins alone, and a site's is that within a sphere whose radius is about 0.4 of its atom's shortest bond.", "A label such as Co1 counts that element's sites, in the structure's order.", "Moments that are too large can reverse the polarisation's sign, as they do in iron.", "r²SCAN puts the magnetic metals Cr, Fe and Co too low in energy beside many of their compounds, so one that has been made can seem unstable, most of all where that element is among its competing phases.", "In our tests r²SCAN made most magnetic metals' net moments too large, a few by over half. A weak moment can be several times too large, and even a large one may not be real."], "caution": "Some of these results are doubtful; see the notes after them.", "values": {"magnetic_order": "ferrimagnetic", "kind_of_order_is_decided_in_this_method": true, "net_moment_μB_per_formula_unit": 11.49, "magnetisation_T": 1.03, "site_moments_μB": {"V": -0.74, "Co1": 2.08, "Co2": 2.02, "Co3": 1.78, "Ni1": 0.51, "Ni2": 0.65}, "spin_polarisation_at_fermi_level_percent": -46, "list_of_orders": [{"order": "parallel spins on Co1, Co2 and Co3 with V opposed", "energy_meV_per_magnetic_atom": 0}, {"order": "spins opposed in none of the Co1–Co2 pairs at 2.42 Å, none of the Co2–Co3 pairs at 2.45 Å and all of the Co3–Co3 pairs at 3.57 Å (no moment on V)", "energy_meV_per_magnetic_atom": 36}, {"order": "spins opposed in none of the Co1–Co2 pairs at 2.42 Å, none of the Co2–Co3 pairs at 2.45 Å, all of the Co3–V pairs at 2.46 Å, none of the Co3–Co3 pairs at 3.57 Å and none of the Co1–V pairs at 3.62 Å (0.3 μB on V)", "energy_meV_per_magnetic_atom": 63}, {"order": "spins opposed in all of the Co1–Co2 pairs at 2.42 Å, none of the Co2–Co3 pairs at 2.45 Å, all of the Co3–V pairs at 2.46 Å, none of the Co3–Co3 pairs at 3.57 Å and none of the Co1–V pairs at 3.62 Å", "energy_meV_per_magnetic_atom": 79}]}, "structure": {"cell": {"a": 3.381, "b": 7.243, "c": 10.58}, "sites": [["V", "2a", 0, 0, 0], ["Co", "2d", 0.5, 0, 0.5], ["Co", "4i", 0, 0, 0.3358], ["Co", "4j", 0.5, 0, 0.1686], ["Ni", "4h", 0, 0.2504, 0.5], ["Ni", "8l", 0, 0.2496, 0.1673]], "relaxed_in": "r²SCAN", "starting_structure": "a calculated one from the Alexandria database"}, "ground_state": {"method": "r²SCAN", "program": "dft", "energy_above_hull_meV_per_atom": 49}, "notes_on_the_results": {"notes": ["By their coarse meshes of k-points, the list's energies can be several meV off.", "The polarisation is averaged over about 0.1 eV, and is negative since it favours the minority spin.", "Spins are parallel out to 2.43 Å, and opposed in all of the Co3–V pairs at 2.46 Å and in none of the Co3–Ni2 pairs at 2.48 Å.", "This is the lowest state found from 24 collinear starts. The list's distances and energies, per V or Co or Ni atom, are from rougher runs with fewer k-points, on the structure relaxed from parallel spins. The order that ends lowest has none of Co1–Co2 at 2.42 Å, none of Co2–Co3 at 2.45 Å, all of Co3–V at 2.46 Å, none of Co3–Co3 at 3.57 Å and all of Co1–V at 3.62 Å opposed. The list leaves out further states, from +82 up."]}}